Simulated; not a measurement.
{"material": "amorphous SiO₂/largely crystalline HfO₂ with an oxide layer of 75% Rb and 25% U", "family": "dipole layers between amorphous silica and largely crystalline hafnia", "design": {"dopant": "Rb", "codopant": "U", "share": 25}, "added_cations_1e14_per_cm2": {"Rb": 5.44, "U": 1.81}, "method": "Learned potentials made this structure. NEP89 quenched the two films, and PET-MAD relaxed them, and then, with every mass set to 25 u, melted the middle of the stack at 5000 K, held it at 3200 K for 4.5 ps, cooled it to 1400 K in 9 ps and then to 100 K, and relaxed it. r²SCAN at 500 eV (PAW, Γ point, dipole correction) then relaxed it for up to 12 steps, towards 0.12 eV/Å. Atoms tagged 0 stayed where the potentials put them, and those tagged 2 moved as one body. The undoped stacks' and crystalline oxides' values were calculated beforehand in the DFT code, with the same PAW files. A threshold shift is the vacuum step of a blank, which is the same stack with a layer of HfO₂, less this stack's.", "check_against_measurements": "This method missed its check: for six elements, differences between mean shifts were 0.32 V off, where 0.25 was allowed and predicting no change gives 0.44. That supports a large change's direction, and not its size. The other quantities are unchecked. No measured shift was compared for Rb. No measured shift was compared for U.", "limits": "There is no silicon channel, gate metal or fixed charge, and the layer was put at the interface by hand. The potentials have no explicit long-range electrostatics. PET-MAD's energies favour large dipoles more than r²SCAN's do, so it probably exaggerates differences between layers. The slab's free faces can set its gap. The melt's height is fixed by an assumed volume for each oxide, which the added thickness mostly repeats.", "note": "This is one small glass. Its step scatters from glass to glass by 0.6 to 1.2 V, depending on the layer, so only the mean of many is a prediction. A state's shares are as the DFT code divides it among the atoms, and another division would give other shares.", "zero_of_the_shifts": "The blank only adds HfO₂ to HfO₂, which should shift nothing, yet its vacuum step lies 0.26 ± 0.05 V from that of the stack with no layer, for an unknown cause. So the zero of these shifts is unsure by about that much, and those from the blank were mostly more negative than the measured ones.", "threshold_shift_of_all_cells_V": {"mean": -1.321, "standard_error": 0.109, "cells": 113, "mean_from_the_stack_with_no_layer": -1.048}, "r2SCAN": {"vacuum_step_hafnia_less_silica_eV": -0.541, "slab_gap_eV": 1.661, "highest_filled_state_shares": {"O": 0.94, "Si": 0.03, "Hf": 0.0, "Rb": 0.02, "U": 0.0}, "lowest_empty_state_shares": {"O": 0.08, "Si": 0.0, "Hf": 0.0, "Rb": 0.0, "U": 0.92}, "threshold_shift_V": -1.029, "largest_force_left_eV_per_angstrom": 0.622, "dopants": {"Rb": {"effective_coordination_number": 4.81, "oxygen_bond_angstrom": 2.916, "share_of_its_oxygens_on_Si": 0.67, "share_of_its_oxygens_on_Hf": 0.26}, "U": {"effective_coordination_number": 4.86, "oxygen_bond_angstrom": 2.042, "share_of_its_oxygens_on_Si": 0.3, "share_of_its_oxygens_on_Hf": 0.5}}, "Si_O_Si_bridges": 44, "oxygens_on_one_Si": 8, "O_O_bonds": 0}, "structure_from_the_learned_potentials": {"cell_angstrom": [10.5, 10.5, 30.0], "elements": "O Si Si O O Si Si O O Si O O O O O O Si Si O O O O O Si O O O O O Si O O Si Si Si O O O O O Si O Si O O Si O Si O O O O O O Si Si Si O Si O Si O O O O O Si Si Si O O O O O O O Hf O O Hf Hf O Hf O Hf O O Hf O O O Hf O O Hf O Hf O O Hf O O O O Hf O O O Hf Hf O O O Hf O Hf O Hf O O O Hf O Hf O Hf O O O Hf O O Hf O O Hf O Hf O O O Hf O O Rb Rb Rb O O O O O U O O U O O Rb Rb Rb", "tags": "01110110100100100000110011110000010110001101001101000110001101001101100012212112121121211212222111121122221221122221211121122112121112212211212211111111111111111", "positions_angstrom": [[3.617, 1.126, 7.51], [9.951, 1.642, 12.09], [6.181, 10.136, 11.093], [7.274, 0.262, 9.96], [2.63, 7.328, 5.683], [7.562, 2.608, 13.748], [2.438, 1.642, 11.522], [6.095, 4.151, 5.92], [5.049, 10.094, 14.268], [1.507, 3.139, 6.306], [9.418, 0.23, 6.137], [2.012, 8.332, 10.156], [2.141, 4.634, 6.067], [0.182, 6.115, 6.129], [5.926, 3.029, 10.362], [10.441, 2.784, 5.974], [6.279, 2.517, 6.111], [1.749, 6.162, 6.459], [7.219, 9.412, 6.989], [8.988, 1.961, 8.06], [0.991, 2.266, 12.005], [5.358, 0.894, 11.637], [2.459, 2.173, 5.409], [8.832, 9.543, 7.09], [6.151, 3.104, 12.942], [3.141, 8.181, 12.606], [8.838, 9.674, 17.049], [9.917, 8.796, 14.718], [9.32, 8.074, 6.694], [2.61, 7.685, 8.779], [4.846, 8.746, 6.45], [6.202, 2.205, 7.71], [6.778, 5.261, 6.911], [6.665, 10.048, 13.965], [9.443, 6.507, 7.065], [9.627, 1.284, 10.524], [4.98, 9.058, 10.882], [1.699, 2.822, 7.901], [9.465, 6.393, 8.697], [7.808, 2.2, 5.659], [0.282, 9.666, 13.701], [7.804, 3.559, 14.95], [3.26, 8.761, 6.227], [6.436, 6.129, 17.371], [5.09, 1.649, 5.394], [9.194, 1.832, 6.435], [2.595, 1.705, 9.93], [2.122, 8.958, 11.655], [9.324, 9.931, 8.588], [7.238, 1.055, 14.181], [3.969, 6.852, 9.093], [2.619, 8.9, 7.704], [6.53, 4.688, 8.411], [2.476, 0.059, 11.77], [5.282, 2.472, 11.745], [3.077, 2.262, 8.537], [6.088, 8.315, 7.356], [6.265, 6.781, 6.866], [8.734, 8.598, 15.855], [8.794, 2.654, 12.596], [3.602, 1.123, 5.879], [3.65, 2.653, 12.05], [8.343, 5.433, 6.566], [1.749, 6.509, 8.067], [7.041, 9.621, 12.394], [0.623, 8.807, 12.324], [5.746, 3.326, 8.788], [8.713, 0.776, 9.288], [5.159, 7.536, 10.133], [5.972, 8.356, 8.989], [3.092, 10.142, 5.376], [4.138, 3.494, 8.637], [6.754, 2.624, 21.023], [0.346, 7.904, 22.6], [0.394, 9.655, 24.555], [4.22, 7.916, 19.083], [1.76, 9.653, 23.08], [4.285, 6.113, 20.698], [1.536, 0.887, 18.948], [7.009, 2.646, 23.098], [0.336, 7.928, 20.463], [5.598, 0.901, 22.61], [8.08, 2.665, 19.463], [3.968, 4.238, 18.953], [9.601, 4.397, 24.19], [1.66, 7.879, 18.947], [8.453, 9.651, 24.62], [0.099, 4.499, 20.371], [4.798, 7.509, 14.981], [8.12, 4.396, 22.812], [9.54, 2.724, 20.822], [7.009, 6.147, 23.098], [3.196, 9.651, 24.614], [8.455, 6.15, 24.62], [1.76, 2.652, 23.077], [6.752, 9.733, 20.931], [5.6, 7.965, 20.564], [2.088, 7.541, 15.03], [9.56, 6.389, 20.063], [7.012, 9.648, 23.094], [1.51, 9.687, 20.909], [4.231, 9.706, 20.615], [5.639, 2.646, 24.571], [5.593, 4.396, 22.612], [1.759, 6.153, 23.08], [2.875, 7.904, 22.796], [1.505, 6.115, 20.931], [8.123, 7.898, 22.807], [9.599, 7.899, 24.19], [5.333, 4.341, 20.514], [6.68, 4.172, 19.003], [5.595, 7.892, 22.611], [8.454, 2.646, 24.624], [9.601, 0.9, 24.189], [5.64, 6.145, 24.571], [2.901, 9.717, 19.034], [0.343, 4.402, 22.599], [5.372, 0.895, 20.472], [6.162, 9.308, 17.373], [6.807, 6.038, 20.852], [0.396, 2.652, 24.556], [2.782, 2.62, 19.402], [9.166, 4.311, 18.809], [4.342, 4.4, 24.192], [5.638, 9.649, 24.561], [2.923, 6.087, 19.206], [1.497, 4.408, 18.927], [2.877, 0.901, 22.794], [9.223, 1.088, 18.924], [4.342, 7.9, 24.192], [4.205, 2.595, 20.854], [7.136, 7.911, 19.182], [0.126, 0.845, 20.394], [2.873, 4.405, 22.796], [0.395, 6.15, 24.557], [7.937, 9.88, 18.786], [0.348, 0.906, 22.598], [4.343, 0.899, 24.191], [6.735, 1.069, 18.931], [1.496, 2.643, 20.931], [8.126, 0.899, 22.804], [7.782, 5.933, 18.948], [3.196, 2.652, 24.607], [3.196, 6.154, 24.612], [3.864, 5.574, 12.9], [5.668, 2.462, 16.619], [0.412, 5.585, 16.393], [1.653, 10.205, 14.37], [4.011, 1.034, 18.833], [9.922, 0.416, 13.113], [7.395, 8.948, 14.902], [3.693, 6.316, 17.26], [5.173, 7.676, 17.153], [9.533, 9.439, 20.11], [8.735, 7.109, 16.408], [3.316, 8.887, 14.709], [5.778, 6.515, 11.13], [3.466, 9.229, 16.964], [10.357, 4.148, 9.613], [7.242, 6.082, 14.171], [8.787, 7.814, 10.718]]}, "structure_after_r2SCAN": {"cell_angstrom": [10.5, 10.5, 30.0], "elements": "O Si Si O O Si Si O O Si O O O O O O Si Si O O O O O Si O O O O O Si O O Si Si Si O O O O O Si O Si O O Si O Si O O O O O O Si Si Si O Si O Si O O O O O Si Si Si O O O O O O O Hf O O Hf Hf O Hf O Hf O O Hf O O O Hf O O Hf O Hf O O Hf O O O O Hf O O O Hf Hf O O O Hf O Hf O Hf O O O Hf O Hf O Hf O O O Hf O O Hf O O Hf O Hf O O O Hf O O Rb Rb Rb O O O O O U O O U O O Rb Rb Rb", "tags": "01110110100100100000110011110000010110001101001101000110001101001101100012212112121121211212222111121122221221122221211121122112121112212211212211111111111111111", "positions_angstrom": [[3.617, 1.126, 7.51], [10.011, 1.549, 12.114], [6.19, 10.125, 11.1], [7.281, 0.256, 9.961], [2.63, 7.328, 5.683], [7.588, 2.629, 13.694], [2.479, 1.612, 11.514], [6.095, 4.151, 5.92], [5.067, 9.987, 14.278], [1.507, 3.139, 6.306], [9.418, 0.23, 6.137], [2.086, 8.329, 10.179], [2.141, 4.634, 6.067], [0.182, 6.115, 6.129], [5.957, 3.003, 10.343], [10.441, 2.784, 5.974], [6.279, 2.517, 6.111], [1.749, 6.162, 6.459], [7.219, 9.412, 6.989], [8.988, 1.961, 8.06], [1.026, 2.225, 11.988], [5.376, 0.887, 11.644], [2.459, 2.173, 5.409], [8.832, 9.543, 7.09], [6.186, 3.14, 12.883], [3.237, 8.128, 12.65], [9.209, 9.021, 17.053], [9.927, 8.552, 14.532], [9.32, 8.074, 6.694], [2.61, 7.685, 8.779], [4.846, 8.746, 6.45], [6.202, 2.205, 7.71], [6.778, 5.261, 6.911], [6.669, 10.078, 13.964], [9.443, 6.507, 7.065], [9.671, 1.183, 10.54], [4.986, 9.052, 10.879], [1.699, 2.822, 7.901], [9.465, 6.393, 8.697], [7.808, 2.2, 5.659], [0.39, 9.525, 13.717], [7.869, 3.649, 14.825], [3.26, 8.761, 6.227], [6.94, 5.491, 17.664], [5.09, 1.649, 5.394], [9.194, 1.832, 6.435], [2.624, 1.659, 9.919], [2.242, 8.934, 11.695], [9.324, 9.931, 8.588], [7.183, 1.109, 14.143], [3.969, 6.852, 9.093], [2.619, 8.9, 7.704], [6.53, 4.688, 8.411], [2.549, 0.045, 11.814], [5.303, 2.464, 11.727], [3.077, 2.262, 8.537], [6.088, 8.315, 7.356], [6.265, 6.781, 6.866], [8.736, 8.326, 15.656], [8.832, 2.556, 12.56], [3.602, 1.123, 5.879], [3.673, 2.652, 12.024], [8.343, 5.433, 6.566], [1.749, 6.509, 8.067], [7.056, 9.621, 12.397], [0.726, 8.756, 12.293], [5.746, 3.326, 8.788], [8.72, 0.767, 9.299], [5.157, 7.531, 10.129], [5.972, 8.356, 8.989], [3.092, 10.142, 5.376], [4.138, 3.494, 8.637], [7.31, 1.853, 21.089], [0.92, 7.151, 22.658], [0.969, 8.902, 24.612], [4.775, 7.142, 19.03], [2.335, 8.901, 23.138], [4.846, 5.395, 20.714], [2.074, 0.139, 18.994], [7.584, 1.894, 23.156], [0.917, 7.18, 20.533], [6.173, 0.149, 22.668], [8.634, 1.9, 19.531], [4.506, 3.509, 19.01], [10.176, 3.645, 24.248], [2.188, 7.107, 18.96], [9.028, 8.898, 24.678], [0.676, 3.736, 20.416], [5.021, 7.244, 14.908], [8.695, 3.644, 22.869], [10.106, 1.961, 20.875], [7.584, 5.395, 23.156], [3.771, 8.899, 24.672], [9.03, 5.398, 24.678], [2.335, 1.9, 23.135], [7.303, 9.016, 20.989], [6.152, 7.243, 20.592], [2.287, 7.225, 15.035], [10.143, 5.64, 20.148], [7.587, 8.896, 23.151], [2.102, 8.927, 20.948], [4.812, 8.91, 20.638], [6.214, 1.894, 24.628], [6.168, 3.644, 22.67], [2.334, 5.401, 23.137], [3.45, 7.151, 22.854], [2.106, 5.364, 20.967], [8.698, 7.146, 22.864], [10.174, 7.147, 24.248], [5.85, 3.583, 20.604], [7.206, 3.404, 19.121], [6.17, 7.14, 22.669], [9.028, 1.894, 24.681], [10.176, 0.147, 24.246], [6.215, 5.392, 24.628], [3.45, 8.981, 19.086], [0.918, 3.649, 22.656], [5.936, 0.15, 20.534], [6.63, 8.492, 17.535], [7.344, 5.27, 20.98], [0.971, 1.9, 24.613], [3.333, 1.866, 19.451], [9.691, 3.577, 18.901], [4.917, 3.648, 24.25], [6.213, 8.896, 24.619], [3.477, 5.35, 19.232], [2.041, 3.668, 18.96], [3.452, 0.148, 22.852], [9.782, 0.321, 18.999], [4.917, 7.147, 24.25], [4.744, 1.852, 20.909], [7.837, 7.185, 19.385], [0.692, 0.093, 20.45], [3.448, 3.653, 22.854], [0.97, 5.398, 24.614], [8.484, 9.145, 18.878], [0.923, 0.154, 22.656], [4.918, 0.147, 24.248], [7.283, 0.318, 19.004], [2.059, 1.902, 20.975], [8.701, 0.146, 22.861], [8.302, 5.173, 19.196], [3.772, 1.899, 24.664], [3.771, 5.401, 24.669], [3.823, 5.475, 12.923], [5.998, 2.869, 16.683], [0.452, 5.672, 16.497], [1.757, 9.9, 14.488], [4.548, 0.27, 18.925], [10.078, 0.351, 13.17], [7.464, 9.103, 14.934], [4.241, 5.561, 17.159], [5.665, 6.939, 17.054], [10.132, 8.689, 20.158], [8.424, 6.79, 15.804], [3.508, 8.609, 14.826], [5.763, 6.485, 11.107], [3.88, 8.593, 16.997], [10.267, 4.13, 9.648], [7.323, 6.077, 13.469], [8.943, 7.906, 10.713]]}, "run_times": ["melt and quench of 2 cells with the learned potential PET-MAD, 64 runs (161 atoms): 2,244 to 7,553 s each on 4 vCPUs (AMD EPYC, Intel Xeon).", "r²SCAN relaxation, 122 runs (161 atoms): 326 to 2,683 s each on 16 vCPUs (AMD EPYC, Intel Xeon).", "HSE06 single point, 2 runs (161 atoms): 611 to 837 s each on 16 vCPUs (AMD EPYC)."]}